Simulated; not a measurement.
{"formula": "Y2FeNi3P4", "space_group": "P-4m2", "property": "magnetic moments under pressure", "method": {"name": "r²SCAN, from cells of slightly less and more volume with the shape and atoms relaxed, at 0 K", "program": "dft", "known_error": "In our tests of r²SCAN on three strongly magnetic metals, the net moment's fall with pressure was within 12% of the measured one in two of them, but three times too small in YFe₂, and in 29 crystals whose d ln m/d ln V was 1 or more, another meta-GGA found no magnetic order in half, and typically differed by a factor of two in the rest."}, "notes": ["The remaining notes are on the crystal's structure and ground state.", "r²SCAN puts the magnetic metals Cr, Fe and Co too low in energy beside many of their compounds, so one that has been made can seem unstable, most of all where that element is among its competing phases.", "r²SCAN can give a metal moments that are too large, or that the real one lacks, and can choose the wrong order."], "values": {"log_moment_slope_with_log_volume": 2.02, "hydrostatic_bulk_modulus_GPa": 142}, "structure": {"cell": {"a": 3.966, "c": 9.088}, "sites": [["Y", "2g", 0, 0.5, 0.2567], ["Fe", "1a", 0, 0, 0], ["Ni", "1b", 0.5, 0.5, 0], ["Ni", "2g", 0, 0.5, 0.6159], ["P", "1c", 0.5, 0.5, 0.5], ["P", "1d", 0, 0, 0.5], ["P", "2g", 0, 0.5, 0.8682]], "relaxed_in": "r²SCAN", "starting_structure": "a calculated one from the Alexandria database"}, "ground_state": {"method": "r²SCAN", "program": "dft", "energy_above_hull_meV_per_atom": 61, "magnetic_order": "antiferromagnetic"}, "notes_on_the_results": {"notes": ["With 2% less and more volume (steps of 0.02 in ln V), and the shape and atoms relaxed, in the same magnetic order, the pressure changes by +2.96 and −2.70 GPa, which is a bulk modulus of 142 GPa. Each 1% of volume changes a by 0.36% and c by 0.28%.", "The integral of the spin density's size, which is 0.27 μB per atom, changes by −4.16% when squeezed and by +3.94% when stretched, so d ln m/d ln V is 2.02."]}, "run_times": {"this_property": ["r²SCAN relaxation in a fixed cell, 5 runs (40 atoms, 243 k-points, spin-polarised): from 2.2 min (3 steps) to 3.8 min (4 steps) on 16 vCPUs (AMD EPYC), summing to 15 min."]}}